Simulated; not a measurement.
{"formula": "La2Zn5In", "space_group": "Cmcm", "property": "optical response and colour of a metal", "method": {"name": "r²SCAN", "program": "dft", "known_error": "In our tests on 21 metals, its reflectance near 633 nm missed the measured one by 4 percentage points in the median, but by 19 to 28 in copper, TiN and AuAl₂, and in an earlier test by 38 in VN."}, "notes": ["The spectrum is that of independent particles, without local fields or spin–orbit coupling. The free electrons' damping isn't calculated, but taken as 0.1 eV. The transitions between bands are smeared by 0.1 eV, and their lifetimes, which would smooth peaks and dips, are left out.", "A reflectance is a flat surface's at normal incidence, and the colour is that of its mirror reflection in daylight. They and ε are means over polarisations. The film is free-standing and has that mean ε, and the sunlight is AM1.5G. The sphere is far smaller than the wavelength, and a value for a range is a mean over photon energy.", "r²SCAN misplaces the f levels of La, so the transitions from or to them are unreliable.", "The lowest plasmon is taken as the first energy at which ε₁ rises through zero with an ε₂ under 2, or under 5 if that zero is sharp. The strongest peak of energy loss can lie far higher. Over 8 eV ε₁ often grazes zero, so the plasmon can be many eV wide, and another zero could have counted. Its energy hasn't been tested against measurement."], "values": {"unscreened_plasma_energy_of_free_electrons_eV": 2.65, "least_unscreened_plasma_energy_over_polarisations_eV": 2.29, "polarisation_of_plasmon_and_onset": "along a", "lowest_plasmon_eV": 12.12, "interband_onset_eV": null, "reflectance_percent": {"450 nm": 58, "550 nm": 57, "633 nm": 56, "650 nm": 56}, "permittivity_at_633_nm": {"ε1": -2.1, "ε2": 20}, "interband_ε2": {"0.5 eV": 80, "0.75 eV": 50, "1 eV": 34, "1.25 eV": 31, "1.5 eV": 29, "2 eV": 20, "3 eV": 11, "5 eV": 8.0}, "plasmonic_quality_−ε1/ε2_at_633_nm": 0.11, "colour_CIELAB": {"L*": 80, "a*": 0, "b*": -1, "C*": 1}, "sunlight_absorbed_by_an_opaque_piece_percent": 40, "daylight_through_a_10_nm_film_percent": 22, "width_of_hyperbolic_range_eV": 0.0, "absorption_of_a_small_sphere_in_water_um2_per_um3": {"400 to 700 nm": 16, "700 to 1350 nm": 5.3}, "mean_interband_ε2_from_800_to_2500_nm": 42}, "structure": {"cell": {"a": 4.546, "b": 16.746, "c": 9.125}, "sites": [["La", "4a", 0, 0, 0], ["La", "4c", 0, 0.2097, 0.25], ["Zn", "4c", 0, 0.399, 0.25], ["Zn", "8f", 0, 0.1836, 0.6093], ["Zn", "8f", 0, 0.3449, 0.5128], ["In", "4c", 0, 0.559, 0.25]], "relaxed_in": "r²SCAN", "starting_structure": "a calculated one from the Alexandria database"}, "ground_state": {"method": "r²SCAN", "program": "dft", "energy_above_hull_meV_per_atom": 22, "magnetic_order": "none"}, "notes_on_the_results": {"notes": ["The free electrons' plasma energy is 2.65 eV (3.0 along a, 2.3 along b and 2.6 along c). The plasmon is given for light polarised along a, where the crystal conducts best. That polarisation's ε₁ first rises through zero at 1.33 eV, but with an ε₂ of 24 that is too damped to count as a plasmon. The lowest zero that is sharp, or has little loss, is the plasmon at 12.12 eV.", "Up to 8 eV, the mean ε₂ of the transitions between bands has a local peak of 10 at 4.1 eV. For light polarised along a, the ε₂ of the transitions between bands is already over 1 at 0.3 eV, the lowest energy that is looked at, so no onset is given. A clear window, in which it stays under 1 just above the plasmon, is looked for only where the plasmon lies under 5 eV.", "At 633 nm, by axis, ε is −0.95 + 21i along a, −11 + 23i along b and 5.6 + 17i along c. Depending on the polarisation, it reflects 55% along a, 66% along b and 47% along c, a contrast of 19 points.", "Between 0.5 and 5 eV, a small sphere of it in water absorbs with its most prominent peak at 3.32 eV, where its cross-section for each volume is 48 μm² per μm³ and ε is −4.5 + 6.5i for the polarisation that absorbs most. By 5 eV that cross-section has risen further, to 66. The sphere's plasmon needs ε₁ near −3.5 and a small ε₂.", "From 3.49 eV to 4.15 eV, ε₁ is negative for one polarisation and positive for another, and that is the widest of several such stretches. But to count as hyperbolic it has to be larger in size than ε₂ in both, and no such range is 0.05 eV wide. Within that stretch it comes nearest at 3.92 eV, where ε is 2.2 + 9.7i along a, −2.0 + 7.4i along b and −0.25 + 11i along c."]}, "run_times": {"this_property": ["r²SCAN single point with independent-particle optics (16 atoms, 192 k-points, 96-point k-mesh for the optics, 244 bands, k·p interpolation between the k-points): 80 s on 16 vCPUs (AMD EPYC)."]}}